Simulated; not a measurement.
{"formula": "Cu3SnP7", "space_group": "P2_1/m", "property": "Mössbauer parameters", "of": {"nucleus": "119Sn"}, "method": {"name": "r²SCAN", "program": "dft", "known_error": "In our tests its isomer shifts missed 27 measured ones by 0.12 mm/s on average, and its splittings were typically a quarter off, and too large for tin(II)."}, "notes": ["The parameters are for atoms at rest. Velocities are for the γ ray of 23.87 keV. The splitting has the sign of eQVzz, for the excited level's tabulated quadrupole moment Q of −132 mb (Stone, IAEA, INDC(NDS)-0833, 2021).", "The isomer shift is against CaSnO₃ or SnO₂, from the density at the nucleus by a straight line that is fitted to the measured shifts of 27 sites. How well it ranks similar crystals hasn't been tested.", "Spin–orbit coupling is left out, which can move the gradients at and beside Sn. In our tests it moved some heavy elements' by next to nothing, and Bi's in Bi₂Se₃ by over half."], "structure": {"cell": {"a": 6.202, "b": 10.752, "c": 6.148, "beta": 108.74}, "sites": [["Cu", "2e", 0.1811, 0.25, 0.3898], ["Cu", "4f", 0.1888, 0.0935, 0.8153], ["Sn", "2e", 0.5269, 0.25, 0.7888], ["P", "2e", 0.7982, 0.25, 0.2239], ["P", "4f", 0.1961, 0.5882, 0.299], ["P", "4f", 0.3, 0.0942, 0.2075], ["P", "4f", 0.3277, 0.5744, 0.6739]], "relaxed_in": "r²SCAN", "starting_structure": "a guess, made by putting other elements into another crystal's structure, and relaxing or resizing it with learned potentials"}, "values": {"sites": {"Sn": {"isomer_shift_mm_per_s": 1.97, "quadrupole_splitting_mm_per_s": 1.16, "Vzz_1e21_V_per_m2": -13.6, "asymmetry": 0.45, "Vzz_axis": "at 48° to its shortest bond (to P)"}}}, "ground_state": {"method": "r²SCAN", "program": "dft", "energy_above_hull_meV_per_atom": 18, "magnetic_order": "none"}, "notes_on_the_results": {"notes": ["By Löwdin's projections, Sn's valence shell holds 1.50 s and 2.56 p electrons, of which the p orbital along the axis of Vzz holds 1.00 electrons, and the two across it 0.78 each on average. These counts move charge from anions to cations, so they compare only between sites with like neighbours, and to about 0.03 electron. In our tests such counts followed large changes of a gradient, but not always those of about 10%. In a few test crystals an s electron was worth about +3.6 mm/s of shift, and a p electron −0.4.", "The remaining notes are on the crystal's structure and ground state.", "At its size, the gap in r²SCAN is typically 20 to 40% too narrow, by our tests, and can be under half the real one."]}, "run_times": {"this_property": ["r²SCAN single point with electric field gradients (22 atoms, 108 k-points): 11 s on 16 vCPUs (AMD EPYC).", "r²SCAN single point (22 atoms, 108 k-points): 45 s on 16 vCPUs (Intel Xeon).", "Together these used 15 vCPU-minutes."]}}